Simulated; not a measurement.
{"formula": "C10H13N3O3", "space_group": "P2_1", "property": "electric field gradients and quadrupole couplings", "method": {"name": "r²SCAN+rVV10", "program": "dft", "known_error": "In our tests on 74 crystals, 83 quadrupole couplings of various elements lay typically 10% from the measured ones, and within 25% four times in five, though small ones can be far off."}, "notes": ["The gradients are for atoms at rest. Vzz is the tensor's principal value of largest size. A coupling is the size of eQVzz/h, for the isotope's tabulated quadrupole moment Q (Stone, IAEA, INDC(NDS)-0833, 2021). A site's number counts its element's sites in the structure's order.", "Our tests had no ²H, and no ¹⁴N in a molecule. Where water or a CH₃, NH₃ or NH₄ group turns, a measured coupling is an average, and can be far smaller."], "caution": "Some of these results are doubtful; see the notes after them.", "values": {"sites": {"C1": {"Vzz_1e21_V_per_m2": 2.6, "asymmetry": 0.83}, "C2": {"Vzz_1e21_V_per_m2": 2.87, "asymmetry": 0.22}, "C3": {"Vzz_1e21_V_per_m2": 3.62, "asymmetry": 0.61}, "C4": {"Vzz_1e21_V_per_m2": 0.95, "asymmetry": 0.56}, "C5": {"Vzz_1e21_V_per_m2": 3.19, "asymmetry": 0.23}, "C6": {"Vzz_1e21_V_per_m2": -2.09, "asymmetry": 0.5}, "C7": {"Vzz_1e21_V_per_m2": 3.06, "asymmetry": 0.08}, "C8": {"Vzz_1e21_V_per_m2": 1.93, "asymmetry": 0.44}, "C9": {"Vzz_1e21_V_per_m2": -2.44, "asymmetry": 0.86}, "C10": {"Vzz_1e21_V_per_m2": 3.49, "asymmetry": 0.06}, "H1": {"Vzz_1e21_V_per_m2": 2.89, "asymmetry": 0.04, "isotope": "2H", "quadrupole_coupling_size_MHz": 0.2, "highest_NQR_line_MHz": 0.152}, "H2": {"Vzz_1e21_V_per_m2": 2.8, "asymmetry": 0.03, "isotope": "2H", "quadrupole_coupling_size_MHz": 0.193, "highest_NQR_line_MHz": 0.146}, "H3": {"Vzz_1e21_V_per_m2": 2.76, "asymmetry": 0.08, "isotope": "2H", "quadrupole_coupling_size_MHz": 0.191, "highest_NQR_line_MHz": 0.147}, "H4": {"Vzz_1e21_V_per_m2": 2.75, "asymmetry": 0.06, "isotope": "2H", "quadrupole_coupling_size_MHz": 0.19, "highest_NQR_line_MHz": 0.146}, "H5": {"Vzz_1e21_V_per_m2": 2.91, "asymmetry": 0.04, "isotope": "2H", "quadrupole_coupling_size_MHz": 0.201, "highest_NQR_line_MHz": 0.153}, "H6": {"Vzz_1e21_V_per_m2": 2.73, "asymmetry": 0.03, "isotope": "2H", "quadrupole_coupling_size_MHz": 0.189, "highest_NQR_line_MHz": 0.143}, "H7": {"Vzz_1e21_V_per_m2": 2.79, "asymmetry": 0.07, "isotope": "2H", "quadrupole_coupling_size_MHz": 0.193, "highest_NQR_line_MHz": 0.148}, "H8": {"Vzz_1e21_V_per_m2": 2.73, "asymmetry": 0.06, "isotope": "2H", "quadrupole_coupling_size_MHz": 0.189, "highest_NQR_line_MHz": 0.144}, "H9": {"Vzz_1e21_V_per_m2": 2.63, "asymmetry": 0.06, "isotope": "2H", "quadrupole_coupling_size_MHz": 0.182, "highest_NQR_line_MHz": 0.139}, "H10": {"Vzz_1e21_V_per_m2": 2.7, "asymmetry": 0.09, "isotope": "2H", "quadrupole_coupling_size_MHz": 0.187, "highest_NQR_line_MHz": 0.144}, "H11": {"Vzz_1e21_V_per_m2": 3.02, "asymmetry": 0.21, "isotope": "2H", "quadrupole_coupling_size_MHz": 0.208, "highest_NQR_line_MHz": 0.167}, "H12": {"Vzz_1e21_V_per_m2": 2.91, "asymmetry": 0.09, "isotope": "2H", "quadrupole_coupling_size_MHz": 0.201, "highest_NQR_line_MHz": 0.156}, "H13": {"Vzz_1e21_V_per_m2": 2.61, "asymmetry": 0.06, "isotope": "2H", "quadrupole_coupling_size_MHz": 0.18, "highest_NQR_line_MHz": 0.138}, "O1": {"Vzz_1e21_V_per_m2": -21.5, "asymmetry": 0.82, "isotope": "17O", "quadrupole_coupling_size_MHz": 13.3, "highest_NQR_line_MHz": 3.62}, "O2": {"Vzz_1e21_V_per_m2": -14.9, "asymmetry": 0.31, "isotope": "17O", "quadrupole_coupling_size_MHz": 9.22, "highest_NQR_line_MHz": 2.72}, "O3": {"Vzz_1e21_V_per_m2": -21.3, "asymmetry": 0.83, "isotope": "17O", "quadrupole_coupling_size_MHz": 13.2, "highest_NQR_line_MHz": 3.58}, "N1": {"Vzz_1e21_V_per_m2": -2.15, "asymmetry": 0.62, "Vzz_axis": "at 61° to its shortest bond (to O)", "isotope": "14N", "quadrupole_coupling_size_MHz": 1.06, "highest_NQR_line_MHz": 0.961}, "N2": {"Vzz_1e21_V_per_m2": -7.41, "asymmetry": 0.43, "Vzz_axis": "at 87° to the line to its nearest atom, an H", "isotope": "14N", "quadrupole_coupling_size_MHz": 3.66, "highest_NQR_line_MHz": 3.14}, "N3": {"Vzz_1e21_V_per_m2": -9.67, "asymmetry": 0.04, "Vzz_axis": "at 82° to its shortest bond (to C)", "isotope": "14N", "quadrupole_coupling_size_MHz": 4.78, "highest_NQR_line_MHz": 3.63}}}, "structure": {"cell": {"a": 4.757, "b": 12.32, "c": 8.478, "beta": 96.3}, "sites": [["C", "2a", 0.0435, 0, 0.1782], ["C", "2a", 0.0404, 0.056, 0.035], ["C", "2a", 0.0489, 0.1447, 0.7011], ["C", "2a", 0.1553, 0.2077, 0.5679], ["C", "2a", 0.224, 0.9118, 0.2127], ["C", "2a", 0.2131, 0.0229, 0.9238], ["C", "2a", 0.2677, 0.2998, 0.1264], ["C", "2a", 0.3882, 0.8758, 0.0998], ["C", "2a", 0.3787, 0.9262, 0.9491], ["C", "2a", 0.4204, 0.8895, 0.6655], ["H", "2a", 0.0884, 0.6278, 0.9857], ["H", "2a", -0.0155, 0.2134, 0.4717], ["H", "2a", 0.1281, 0.2959, 0.2201], ["H", "2a", 0.1397, 0.318, 0.0151], ["H", "2a", 0.2271, 0.8698, 0.3248], ["H", "2a", 0.2103, 0.2903, 0.6077], ["H", "2a", 0.2019, 0.9165, 0.6479], ["H", "2a", 0.3421, 0.1705, 0.5265], ["H", "2a", 0.3687, 0.2205, 0.1187], ["H", "2a", 0.4302, 0.8073, 0.6182], ["H", "2a", 0.452, 0.092, 0.7606], ["H", "2a", 0.513, 0.8032, 0.1238], ["H", "2a", 0.5494, 0.9429, 0.5996], ["O", "2a", 0.1212, 0.4886, 0.578], ["O", "2a", 0.2008, 0.647, 0.2731], ["O", "2a", 0.2885, 0.616, 0.7387], ["N", "2a", 0.1319, 0.5368, 0.7069], ["N", "2a", 0.2506, 0.0874, 0.791], ["N", "2a", 0.4749, 0.3847, 0.1658]], "relaxed_in": "r²SCAN+rVV10", "starting_structure": "a measured one from the Crystallography Open Database"}, "ground_state": {"method": "r²SCAN+rVV10", "program": "dft", "energy_above_hull_meV_per_atom": 283, "magnetic_order": "none"}, "notes_on_the_results": {"notes": ["By Löwdin's projections, N1's p orbital along the axis of Vzz holds 1.12 electrons, and the two across it 1.07 each on average; N2's p orbital along the axis of Vzz holds 1.60 electrons, and the two across it 1.24 each on average; N3's p orbital along the axis of Vzz holds 1.59 electrons, and the two across it 1.16 each on average. These counts move charge from anions to cations, so they compare only between sites with like neighbours, and to about 0.03 electron. In our tests such counts followed large changes of a gradient, but not always those of about 10%.", "Where the asymmetry is near 1, Vzz's sign and axis say little.", "The remaining notes are on the crystal's structure and ground state.", "Its volume ends 9% smaller than in the measured structure from which it began. The calculation leaves out thermal and zero-point expansion.", "In our tests on crystals of molecules, so narrow a gap in r²SCAN+rVV10 was typically 25 to 40% narrower than HSE06's, which may itself be too narrow."]}, "run_times": {"this_property": ["r²SCAN+rVV10 single point with electric field gradients (58 atoms, 96 k-points): 22 s on 16 vCPUs (AMD EPYC).", "r²SCAN+rVV10 single point (58 atoms, 96 k-points): 37 s on 16 vCPUs (AMD EPYC).", "Together these used 16 vCPU-minutes."]}}